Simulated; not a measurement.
{"formula": "BaSrAsBr", "space_group": "R3m", "property": "spin–orbit splittings at the band edges", "method": {"name": "r²SCAN with spin–orbit coupling", "program": "dft", "known_error": "In our tests on 11 semiconductors with no atom heavier than tellurium, r²SCAN's split-off energies were typically 5% under the measured ones (in Carrier and Wei, arXiv:cond-mat/0403409), while its gaps are usually too narrow, and its spin splittings have had only one test against measurement (Sakano et al., arXiv:1205.3005)."}, "notes": ["The bands, and so the gap, were made self-consistent with spin–orbit coupling, with no atom moved.", "Coordinates of k are in the reciprocal axes of the conventional cell.", "The remaining notes are on the crystal's structure and ground state.", "The gap in r²SCAN+rVV10 is typically 20 to 30% too narrow, by our tests."], "values": {"r²SCAN_gap_without_the_coupling_eV": 1.55, "r²SCAN_gap_with_the_coupling_eV": 1.48, "valence_top_at": "Γ", "conduction_bottom_at": "zone-boundary point k = (0, 0.5, 1)", "valence_spin_splitting_meV": 0, "valence_spin_splitting_coefficient_α_eV_Å": "under 0.05", "conduction_spin_splitting_meV": 0, "conduction_spin_splitting_coefficient_α_eV_Å": "under 0.05"}, "structure": {"cell": {"a": 4.64, "c": 22.678}, "sites": [["Ba", "3a", 0, 0, 0], ["Sr", "3a", 0, 0, 0.4782], ["As", "3a", 0, 0, 0.7435], ["Br", "3a", 0, 0, 0.2346]], "relaxed_in": "r²SCAN+rVV10", "starting_structure": "a calculated one from the Alexandria database"}, "ground_state": {"method": "r²SCAN+rVV10", "program": "dft", "energy_above_hull_meV_per_atom": 7, "magnetic_order": "none"}, "notes_on_the_results": {"notes": ["Without the coupling, neither edge is a threefold level that lies clear of the other bands, so no split-off energy is given.", "Spins at the valence edge: the band's two branches lie within 1 meV of each other. Near Γ they have no splitting that is linear in k, or one with a coefficient under 0.05 eV Å.", "Spins at the conduction edge: the band's two branches lie within 1 meV of each other. Near the zone-boundary point k = (0, 0.5, 1) they have no splitting that is linear in k, or one with a coefficient under 0.05 eV Å. The fit gives about 0.049, which is too small to be resolved here."]}, "run_times": {"this_property": ["r²SCAN single point, 2 runs (4 atoms): 3 s (64 k-points) and 9 s (256 k-points) on 4 vCPUs.", "r²SCAN single point with band energies, 2 runs (4 atoms, 64 k-points): 4 s (bands at 21 k-points) and 5 s (bands at 48 k-points) on 4 vCPUs (AMD EPYC).", "r²SCAN+SOC single point with band energies (4 atoms, 64 k-points, with a search for the band edges over many further k-points): 13 s on 16 vCPUs (Intel Xeon).", "Together these used 4.9 vCPU-minutes."]}}